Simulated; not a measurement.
{"material": "amorphous SiO₂/largely crystalline HfO₂ with an oxide layer of 75% Ag and 25% Sr", "family": "dipole layers between amorphous silica and largely crystalline hafnia", "design": {"dopant": "Ag", "codopant": "Sr", "share": 25}, "added_cations_1e14_per_cm2": {"Ag": 5.44, "Sr": 1.81}, "method": "Learned potentials made this structure. NEP89 quenched the two films, and PET-MAD relaxed them, and then, with every mass set to 25 u, melted the middle of the stack at 5000 K, held it at 3200 K for 4.5 ps, cooled it to 1400 K in 9 ps and then to 100 K, and relaxed it. r²SCAN at 500 eV (PAW, Γ point, dipole correction) then relaxed it for up to 12 steps, towards 0.12 eV/Å. Atoms tagged 0 stayed where the potentials put them, and those tagged 2 moved as one body. The undoped stacks' and crystalline oxides' values were calculated beforehand in the DFT code, with the same PAW files. A threshold shift is the vacuum step of a blank, which is the same stack with a layer of HfO₂, less this stack's.", "check_against_measurements": "This method missed its check: for six elements, differences between mean shifts were 0.32 V off, where 0.25 was allowed and predicting no change gives 0.44. That supports a large change's direction, and not its size. The other quantities are unchecked. No measured shift was compared for Ag. Measured with Sr alone, in other stacks: the most negative of five caps of unknown dose (Kirsch et al., Applied Physics Letters, 2008), whose shifts were 0.25 to 0.6 V in size (Sivasubramani et al., VLSI Symposium 2007).", "limits": "There is no silicon channel, gate metal or fixed charge, and the layer was put at the interface by hand. The potentials have no explicit long-range electrostatics. PET-MAD's energies favour large dipoles more than r²SCAN's do, so it probably exaggerates differences between layers. The slab's free faces can set its gap. The melt's height is fixed by an assumed volume for each oxide, which the added thickness mostly repeats.", "note": "This is one small glass. Its step scatters from glass to glass by 0.6 to 1.2 V, depending on the layer, so only the mean of many is a prediction. A state's shares are as the DFT code divides it among the atoms, and another division would give other shares.", "zero_of_the_shifts": "The blank only adds HfO₂ to HfO₂, which should shift nothing, yet its vacuum step lies 0.26 ± 0.05 V from that of the stack with no layer, for an unknown cause. So the zero of these shifts is unsure by about that much, and those from the blank were mostly more negative than the measured ones.", "threshold_shift_of_all_cells_V": {"mean": -1.051, "standard_error": 0.075, "cells": 123, "mean_from_the_stack_with_no_layer": -0.787}, "r2SCAN": {"vacuum_step_hafnia_less_silica_eV": -0.517, "slab_gap_eV": 2.576, "highest_filled_state_shares": {"Si": 0.0, "O": 0.49, "Hf": 0.03, "Sr": 0.0, "Ag": 0.48}, "lowest_empty_state_shares": {"Si": 0.02, "O": 0.41, "Hf": 0.04, "Sr": 0.02, "Ag": 0.51}, "threshold_shift_V": -1.278, "largest_force_left_eV_per_angstrom": 0.093, "dopants": {"Ag": {"effective_coordination_number": 2.82, "oxygen_bond_angstrom": 2.263, "share_of_its_oxygens_on_Si": 0.15, "share_of_its_oxygens_on_Hf": 0.85}, "Sr": {"effective_coordination_number": 4.34, "oxygen_bond_angstrom": 2.45, "share_of_its_oxygens_on_Si": 0.12, "share_of_its_oxygens_on_Hf": 0.88}}, "Si_O_Si_bridges": 47, "oxygens_on_one_Si": 2, "O_O_bonds": 0}, "structure_from_the_learned_potentials": {"cell_angstrom": [10.5, 10.5, 29.0], "elements": "Si O O Si O O Si O O O O O O O O O O O Si Si O Si O O O O Si Si O O Si O O Si Si O Si O Si Si O O O O Si Si O O O O O O O Si Si O O O Si Si Si O O Si O O O Si O O O Si O O O O Hf O O O O Hf O O O O Hf O O O O O O Hf O Hf O O Hf O O O O Hf Hf Hf Hf Hf O Hf Hf Hf Hf O Hf Hf Hf O Hf O O O O Hf O Hf O O O O O O O O O O Hf O O Hf O Hf O O O O Sr Sr Ag Ag Ag Ag Ag Ag O O O", "tags": "0010011010001101100100001001101110110010011110000110110111001001011101011112112111121122221212222122122211212111212211221112211122121222112221121111111111111", "positions_angstrom": [[9.808, 4.388, 6.23], [6.827, 3.411, 8.024], [9.871, 6.077, 12.028], [0.954, 9.727, 6.677], [6.502, 7.398, 5.681], [4.898, 6.737, 10.118], [2.977, 4.486, 9.384], [2.878, 5.903, 8.586], [8.712, 7.433, 10.012], [0.759, 0.532, 5.692], [5.803, 4.938, 6.233], [9.678, 7.114, 7.685], [5.345, 5.554, 12.472], [1.637, 1.783, 11.556], [9.866, 4.404, 7.845], [2.994, 8.302, 9.486], [9.512, 1.305, 12.013], [4.779, 7.23, 7.518], [6.358, 0.833, 6.665], [8.536, 0.186, 11.382], [8.28, 4.0, 5.836], [10.03, 7.358, 6.122], [0.396, 3.266, 5.737], [7.738, 0.859, 7.564], [6.37, 4.459, 10.351], [0.888, 8.255, 5.996], [6.811, 3.658, 6.427], [10.142, 6.979, 10.698], [2.529, 9.814, 11.552], [4.859, 0.7, 7.381], [0.09, 4.467, 9.263], [3.09, 7.212, 11.948], [5.876, 2.952, 12.454], [3.263, 0.778, 7.816], [5.82, 3.4, 9.254], [3.319, 4.793, 10.965], [3.914, 7.117, 8.862], [10.159, 9.804, 7.699], [5.752, 1.59, 11.517], [6.037, 6.415, 6.876], [4.265, 3.652, 8.843], [10.477, 3.55, 12.807], [5.877, 1.954, 9.952], [1.553, 3.736, 9.243], [4.184, 6.096, 11.439], [0.844, 1.93, 6.542], [7.196, 6.24, 8.035], [6.655, 10.052, 5.684], [10.175, 5.834, 5.555], [5.447, 0.683, 14.798], [0.422, 5.99, 9.685], [2.39, 1.992, 7.105], [0.721, 8.134, 11.0], [2.837, 0.82, 11.05], [7.415, 8.677, 6.078], [8.668, 9.255, 12.119], [9.562, 3.944, 10.416], [3.104, 0.906, 9.443], [9.21, 0.554, 8.211], [8.287, 7.394, 8.453], [0.379, 1.936, 12.639], [6.299, 2.237, 5.821], [8.869, 8.301, 5.434], [2.328, 8.341, 10.986], [10.222, 1.77, 7.742], [7.931, 4.525, 12.5], [6.965, 0.578, 11.758], [6.427, 4.41, 11.961], [7.6, 8.695, 7.721], [8.884, 0.264, 9.779], [2.43, 9.941, 7.345], [9.475, 4.49, 11.965], [4.547, 2.895, 17.613], [7.87, 5.63, 17.661], [6.401, 5.439, 19.907], [6.408, 9.121, 23.555], [6.255, 4.223, 17.657], [3.032, 4.325, 15.752], [2.909, 9.124, 23.556], [8.193, 0.52, 17.834], [9.814, 2.9, 19.517], [9.95, 9.766, 17.875], [1.092, 3.154, 17.673], [4.654, 6.719, 21.552], [9.835, 9.115, 16.074], [6.487, 8.824, 16.562], [4.652, 2.721, 23.128], [9.906, 6.682, 23.513], [1.156, 9.443, 21.743], [2.906, 3.869, 23.566], [1.176, 0.472, 17.837], [6.403, 1.428, 23.499], [1.724, 5.943, 17.582], [2.906, 0.058, 22.023], [1.148, 1.473, 21.543], [6.408, 0.059, 22.026], [4.652, 1.468, 21.543], [2.895, 2.794, 19.471], [9.907, 0.063, 22.029], [9.908, 9.126, 23.561], [9.934, 5.981, 19.795], [4.657, 9.441, 21.737], [8.156, 1.472, 21.547], [4.658, 7.975, 23.133], [2.846, 4.183, 17.705], [8.266, 1.723, 19.526], [1.153, 2.721, 23.133], [4.961, 9.464, 15.501], [6.401, 3.87, 23.556], [1.323, 6.729, 19.335], [8.037, 6.676, 19.393], [1.088, 1.856, 19.38], [8.159, 7.975, 23.134], [8.52, 8.504, 18.69], [6.404, 5.309, 22.032], [2.905, 5.31, 22.039], [4.652, 6.59, 19.466], [6.178, 7.922, 19.368], [1.157, 7.977, 23.138], [9.904, 1.43, 23.504], [4.681, 5.585, 17.706], [3.215, 7.964, 19.251], [4.728, 10.499, 17.989], [9.906, 5.312, 22.04], [8.159, 6.721, 21.551], [2.718, 9.597, 18.203], [9.915, 0.326, 19.873], [6.439, 0.38, 19.943], [8.157, 4.195, 21.746], [8.16, 9.444, 21.741], [2.915, 5.462, 19.903], [2.906, 6.682, 23.509], [3.18, 8.97, 16.348], [2.902, 1.428, 23.494], [1.155, 4.196, 21.751], [6.409, 6.679, 23.504], [6.674, 9.565, 18.376], [6.598, 2.792, 19.079], [4.651, 4.192, 21.741], [8.154, 2.723, 23.133], [9.903, 3.872, 23.565], [4.624, 1.656, 19.287], [2.923, 0.316, 19.866], [1.152, 6.724, 21.555], [0.886, 8.515, 18.562], [4.24, 1.137, 11.832], [4.625, 2.858, 14.774], [3.056, 6.681, 15.441], [6.801, 8.514, 13.169], [8.287, 7.398, 16.039], [9.421, 9.393, 14.095], [7.295, 1.408, 15.925], [0.826, 2.244, 15.794], [9.732, 4.392, 17.572], [4.963, 8.039, 14.205], [0.731, 1.244, 14.012], [6.647, 3.595, 15.906]]}, "structure_after_r2SCAN": {"cell_angstrom": [10.5, 10.5, 29.0], "elements": "Si O O Si O O Si O O O O O O O O O O O Si Si O Si O O O O Si Si O O Si O O Si Si O Si O Si Si O O O O Si Si O O O O O O O Si Si O O O Si Si Si O O Si O O O Si O O O Si O O O O Hf O O O O Hf O O O O Hf O O O O O O Hf O Hf O O Hf O O O O Hf Hf Hf Hf Hf O Hf Hf Hf Hf O Hf Hf Hf O Hf O O O O Hf O Hf O O O O O O O O O O Hf O O Hf O Hf O O O O Sr Sr Ag Ag Ag Ag Ag Ag O O O", "tags": "0010011010001101100100001001101110110010011110000110110111001001011101011112112111121122221212222122122211212111212211221112211122121222112221121111111111111", "positions_angstrom": [[9.808, 4.388, 6.23], [6.827, 3.411, 8.024], [9.848, 6.144, 12.017], [0.954, 9.727, 6.677], [6.502, 7.398, 5.681], [4.921, 6.701, 10.086], [2.974, 4.488, 9.387], [2.878, 5.903, 8.586], [8.735, 7.485, 10.005], [0.759, 0.532, 5.692], [5.803, 4.938, 6.233], [9.678, 7.114, 7.685], [5.367, 5.514, 12.45], [1.791, 1.836, 11.666], [9.866, 4.404, 7.845], [3.046, 8.324, 9.498], [9.628, 1.492, 11.965], [4.779, 7.23, 7.518], [6.358, 0.833, 6.665], [8.73, 0.279, 11.39], [8.28, 4.0, 5.836], [10.03, 7.358, 6.122], [0.396, 3.266, 5.737], [7.738, 0.859, 7.564], [6.391, 4.447, 10.334], [0.888, 8.255, 5.996], [6.811, 3.658, 6.427], [10.168, 7.017, 10.686], [2.529, 9.839, 11.563], [4.859, 0.7, 7.381], [0.086, 4.482, 9.265], [3.209, 7.261, 11.964], [5.987, 2.897, 12.414], [3.263, 0.778, 7.816], [5.822, 3.383, 9.254], [3.303, 4.82, 10.96], [3.914, 7.117, 8.862], [10.159, 9.804, 7.699], [5.876, 1.524, 11.494], [6.037, 6.415, 6.876], [4.265, 3.652, 8.843], [10.609, 3.697, 12.771], [5.915, 1.935, 9.931], [1.547, 3.744, 9.244], [4.225, 6.087, 11.423], [0.844, 1.93, 6.542], [7.196, 6.24, 8.035], [6.655, 10.052, 5.684], [10.175, 5.834, 5.555], [6.634, 0.563, 14.64], [0.415, 6.007, 9.67], [2.39, 1.992, 7.105], [0.806, 8.106, 10.988], [2.925, 0.828, 11.078], [7.415, 8.677, 6.078], [9.127, 9.393, 12.093], [9.551, 3.99, 10.419], [3.109, 0.919, 9.45], [9.21, 0.554, 8.211], [8.287, 7.394, 8.453], [0.477, 2.08, 12.661], [6.299, 2.237, 5.821], [8.869, 8.301, 5.434], [2.395, 8.357, 11.003], [10.222, 1.77, 7.742], [7.956, 4.521, 12.505], [7.133, 0.555, 11.689], [6.458, 4.385, 11.937], [7.6, 8.695, 7.721], [8.978, 0.322, 9.778], [2.43, 9.941, 7.345], [9.501, 4.547, 11.964], [5.876, 2.906, 17.54], [9.175, 5.668, 17.551], [7.72, 5.456, 19.764], [7.726, 9.133, 23.412], [7.61, 4.228, 17.652], [4.322, 4.322, 15.69], [4.228, 9.136, 23.414], [9.463, 0.516, 17.673], [11.109, 2.889, 19.333], [11.222, 9.77, 17.685], [2.446, 3.104, 17.515], [5.972, 6.73, 21.41], [11.006, 9.112, 15.883], [7.709, 8.742, 16.411], [5.971, 2.733, 22.986], [11.224, 6.694, 23.371], [2.474, 9.455, 21.601], [4.224, 3.881, 23.424], [2.452, 0.466, 17.674], [7.722, 1.44, 23.357], [2.946, 5.915, 17.477], [4.225, 0.07, 21.881], [2.467, 1.485, 21.401], [7.726, 0.071, 21.884], [5.97, 1.48, 21.401], [4.19, 2.783, 19.35], [11.226, 0.074, 21.887], [11.226, 9.138, 23.419], [11.237, 5.99, 19.661], [5.975, 9.453, 21.595], [9.475, 1.484, 21.405], [5.976, 7.987, 22.991], [4.158, 4.203, 17.641], [9.572, 1.696, 19.376], [2.472, 2.732, 22.991], [6.132, 9.388, 15.432], [7.719, 3.881, 23.414], [2.619, 6.752, 19.215], [9.347, 6.718, 19.27], [2.381, 1.846, 19.228], [9.477, 7.987, 22.992], [9.816, 8.519, 18.526], [7.723, 5.321, 21.89], [4.223, 5.322, 21.897], [5.964, 6.625, 19.33], [7.489, 7.944, 19.223], [2.475, 7.989, 22.996], [11.222, 1.442, 23.362], [6.004, 5.568, 17.621], [4.488, 7.964, 19.135], [6.009, 10.493, 17.812], [11.224, 5.324, 21.898], [9.478, 6.733, 21.409], [3.966, 9.589, 18.094], [11.223, 0.32, 19.718], [7.734, 0.351, 19.791], [9.475, 4.207, 21.604], [9.479, 9.456, 21.599], [4.225, 5.467, 19.754], [4.225, 6.694, 23.367], [4.34, 8.95, 16.253], [4.22, 1.439, 23.352], [2.474, 4.208, 21.609], [7.728, 6.691, 23.362], [7.97, 9.572, 18.188], [7.895, 2.79, 19.056], [5.97, 4.204, 21.599], [9.473, 2.735, 22.991], [11.222, 3.884, 23.423], [5.928, 1.631, 19.166], [4.231, 0.318, 19.731], [2.47, 6.735, 21.413], [2.147, 8.511, 18.399], [4.382, 1.012, 11.794], [5.997, 2.766, 15.042], [4.032, 6.649, 15.275], [7.527, 8.334, 13.032], [9.531, 7.286, 15.883], [10.103, 9.44, 14.037], [8.914, 1.343, 15.31], [1.56, 2.332, 15.772], [11.075, 4.451, 17.4], [5.857, 7.912, 14.174], [0.658, 1.451, 14.107], [8.101, 3.476, 15.974]]}, "run_times": ["melt and quench of 2 cells with the learned potential PET-MAD, 64 runs (157 atoms): 2,708 to 5,599 s each on 4 vCPUs (AMD EPYC, Intel Xeon).", "r²SCAN relaxation, 125 runs (157 atoms): 108 to 845 s each on 16 vCPUs (AMD EPYC, Intel Xeon).", "HSE06 single point, 4 runs (157 atoms): 424 to 968 s each on 16 vCPUs (AMD EPYC, Intel Xeon)."]}